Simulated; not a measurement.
{"material": "amorphous SiO₂/largely crystalline HfO₂ with an oxide layer of 50% La and 50% Ra", "family": "dipole layers between amorphous silica and largely crystalline hafnia", "design": {"dopant": "La", "codopant": "Ra", "share": 50}, "added_cations_1e14_per_cm2": {"La": 3.63, "Ra": 3.63}, "method": "Learned potentials made this structure. NEP89 quenched the two films, and PET-MAD relaxed them, and then, with every mass set to 25 u, melted the middle of the stack at 5000 K, held it at 3200 K for 4.5 ps, cooled it to 1400 K in 9 ps and then to 100 K, and relaxed it. r²SCAN at 500 eV (PAW, Γ point, dipole correction) then relaxed it for up to 12 steps, towards 0.12 eV/Å. Atoms tagged 0 stayed where the potentials put them, and those tagged 2 moved as one body. The undoped stacks' and crystalline oxides' values were calculated beforehand in the DFT code, with the same PAW files. A threshold shift is the vacuum step of a blank, which is the same stack with a layer of HfO₂, less this stack's.", "check_against_measurements": "This method missed its check: for six elements, differences between mean shifts were 0.32 V off, where 0.25 was allowed and predicting no change gives 0.44. That supports a large change's direction, and not its size. The other quantities are unchecked. No measured shift was compared for Ra.", "limits": "There is no silicon channel, gate metal or fixed charge, and the layer was put at the interface by hand. The potentials have no explicit long-range electrostatics. PET-MAD's energies favour large dipoles more than r²SCAN's do, so it probably exaggerates differences between layers. The slab's free faces can set its gap. The melt's height is fixed by an assumed volume for each oxide, which the added thickness mostly repeats.", "note": "This is one small glass. Its step scatters from glass to glass by 0.6 to 1.2 V, depending on the layer, so only the mean of many is a prediction. A state's shares are as the DFT code divides it among the atoms, and another division would give other shares.", "zero_of_the_shifts": "The blank only adds HfO₂ to HfO₂, which should shift nothing, yet its vacuum step lies 0.26 ± 0.05 V from that of the stack with no layer, for an unknown cause. So the zero of these shifts is unsure by about that much, and those from the blank were mostly more negative than the measured ones.", "threshold_shift_of_all_cells_V": {"mean": -1.103, "standard_error": 0.084, "cells": 127, "mean_from_the_stack_with_no_layer": -0.842}, "r2SCAN": {"vacuum_step_hafnia_less_silica_eV": -1.611, "slab_gap_eV": 3.774, "highest_filled_state_shares": {"O": 0.89, "Si": 0.01, "Hf": 0.0, "Ra": 0.07, "La": 0.03}, "lowest_empty_state_shares": {"O": 0.4, "Si": 0.0, "Hf": 0.6, "Ra": 0.0, "La": 0.0}, "threshold_shift_V": 0.183, "largest_force_left_eV_per_angstrom": 0.079, "dopants": {"La": {"effective_coordination_number": 4.87, "oxygen_bond_angstrom": 2.368, "share_of_its_oxygens_on_Si": 0.4, "share_of_its_oxygens_on_Hf": 0.55}, "Ra": {"effective_coordination_number": 5.6, "oxygen_bond_angstrom": 2.796, "share_of_its_oxygens_on_Si": 0.35, "share_of_its_oxygens_on_Hf": 0.65}}, "Si_O_Si_bridges": 43, "oxygens_on_one_Si": 10, "O_O_bonds": 0}, "structure_from_the_learned_potentials": {"cell_angstrom": [10.5, 10.5, 30.0], "elements": "O Si Si Si O O O Si O O O Si Si O Si O Si Si Si O Si O O Si O O O Si Si O O O O O Si O O Si O O Si O O O O Si O O Si O O O O Si O Si O O O Si Si O O Si O O O O O O O O O O O O O O O Hf O O O Hf O O O Hf O O Hf O Hf O O O O Hf O O O Hf O O Hf O O Hf Hf Hf O O O Hf O Hf O O O O O Hf Hf Hf Hf O O O Hf Hf O O Hf O O O Hf Hf Hf O Hf O O O O Ra O O La O O La Ra O La O O O O Ra La Ra", "tags": "001111000001101110010001101001100011101001111100110101001111100011011110122121111112121212212111211222211221211221212212121221111222122211212221111111111111111111", "positions_angstrom": [[3.377, 3.662, 5.975], [4.443, 4.417, 6.959], [7.34, 6.827, 8.957], [4.75, 0.163, 12.658], [7.046, 6.308, 10.469], [10.193, 5.446, 11.674], [4.053, 10.207, 8.424], [3.452, 9.07, 7.421], [10.32, 10.194, 5.789], [0.429, 7.787, 7.072], [9.6, 4.135, 7.287], [3.128, 5.765, 12.996], [5.178, 0.252, 9.469], [0.727, 4.237, 5.332], [6.138, 0.916, 15.035], [6.187, 0.338, 13.456], [0.701, 6.781, 11.392], [1.226, 7.245, 8.42], [0.24, 4.218, 8.405], [4.619, 6.267, 12.847], [5.361, 7.169, 6.904], [0.87, 9.965, 8.244], [9.397, 2.346, 5.298], [10.076, 9.058, 13.382], [0.652, 1.128, 10.274], [4.699, 8.564, 6.517], [7.511, 9.093, 11.222], [9.644, 3.925, 5.7], [10.428, 0.563, 8.919], [2.172, 6.209, 11.725], [9.081, 10.488, 9.558], [4.219, 6.012, 6.836], [7.773, 5.666, 7.931], [6.551, 6.678, 5.912], [9.624, 3.984, 11.184], [5.275, 1.866, 9.385], [7.457, 0.192, 15.696], [0.819, 9.331, 6.744], [4.156, 9.307, 13.253], [2.749, 7.837, 8.259], [1.814, 3.294, 6.178], [8.345, 8.079, 8.959], [9.88, 2.68, 12.153], [6.433, 7.645, 15.217], [8.068, 3.946, 10.846], [3.022, 2.664, 12.298], [6.019, 4.172, 6.566], [0.948, 5.666, 8.517], [7.868, 9.458, 9.734], [6.582, 10.132, 8.998], [9.992, 1.498, 7.666], [0.209, 7.854, 12.505], [1.41, 1.772, 5.768], [4.555, 3.234, 9.829], [2.364, 9.515, 6.293], [7.235, 5.285, 6.422], [2.464, 6.243, 14.376], [10.378, 3.634, 9.82], [0.697, 7.576, 9.969], [0.33, 1.347, 11.844], [6.844, 4.899, 11.285], [4.112, 3.984, 8.484], [5.928, 7.349, 8.431], [10.37, 1.303, 6.084], [4.818, 0.448, 15.848], [3.038, 4.073, 13.092], [1.483, 3.366, 7.776], [8.499, 8.732, 13.673], [4.868, 10.41, 11.036], [7.062, 5.335, 12.806], [3.23, 2.908, 10.716], [8.346, 4.826, 5.305], [9.912, 9.812, 19.993], [3.414, 5.367, 22.884], [10.413, 0.116, 22.881], [10.027, 1.765, 18.723], [6.913, 7.894, 22.694], [5.41, 3.963, 20.24], [5.354, 4.87, 17.169], [3.502, 8.159, 20.54], [8.67, 7.148, 20.986], [3.093, 4.355, 19.2], [1.69, 6.675, 20.898], [10.414, 3.893, 24.27], [0.39, 4.422, 19.441], [8.662, 2.599, 24.642], [8.475, 3.957, 20.416], [1.664, 1.229, 23.164], [4.121, 1.657, 12.914], [5.163, 7.851, 24.65], [3.414, 3.891, 24.267], [3.474, 6.91, 18.865], [5.165, 1.228, 23.164], [6.883, 1.546, 18.934], [3.76, 1.628, 18.953], [8.625, 1.416, 21.0], [3.412, 2.64, 22.681], [8.603, 0.262, 18.922], [5.093, 6.682, 21.015], [1.668, 5.039, 24.701], [3.414, 0.113, 22.878], [8.664, 6.485, 23.181], [1.663, 2.599, 24.635], [6.617, 6.703, 18.935], [1.661, 5.852, 18.912], [8.664, 10.296, 24.698], [10.414, 5.369, 22.889], [6.788, 7.869, 20.559], [10.413, 9.148, 24.277], [0.271, 8.246, 16.899], [1.366, 6.422, 16.939], [5.164, 2.598, 24.636], [10.406, 2.644, 22.683], [8.009, 8.703, 15.609], [5.164, 5.038, 24.7], [0.04, 8.1, 20.672], [10.405, 7.896, 22.695], [8.661, 7.852, 24.656], [8.741, 4.277, 15.563], [6.912, 2.642, 22.682], [5.505, 4.146, 10.782], [8.663, 1.232, 23.167], [6.981, 2.717, 20.606], [5.166, 6.48, 23.178], [6.915, 3.891, 24.269], [9.173, 9.576, 17.328], [5.193, 9.261, 20.983], [0.082, 7.34, 18.816], [5.293, 0.142, 19.49], [3.414, 9.147, 24.273], [6.916, 5.367, 22.886], [1.665, 10.294, 24.695], [10.214, 2.843, 20.464], [5.163, 10.294, 24.696], [1.661, 7.852, 24.648], [8.666, 5.04, 24.702], [4.98, 5.528, 18.984], [3.572, 2.864, 20.492], [6.914, 9.146, 24.276], [5.168, 1.488, 21.061], [1.664, 6.482, 23.178], [6.915, 0.114, 22.881], [3.412, 7.892, 22.693], [1.666, 2.027, 20.838], [1.668, 1.827, 12.606], [3.635, 2.855, 16.31], [0.183, 9.071, 14.886], [1.116, 3.472, 15.827], [6.258, 7.905, 12.634], [10.265, 0.048, 12.662], [1.814, 9.247, 20.731], [0.397, 5.328, 14.986], [8.647, 5.285, 18.133], [1.634, 9.635, 17.088], [6.666, 4.846, 15.022], [7.034, 9.472, 19.292], [3.802, 9.487, 18.899], [6.25, 2.54, 15.053], [9.199, 7.132, 16.119], [3.804, 8.429, 15.829], [1.711, 0.287, 19.01], [9.757, 1.793, 15.459]]}, "structure_after_r2SCAN": {"cell_angstrom": [10.5, 10.5, 30.0], "elements": "O Si Si Si O O O Si O O O Si Si O Si O Si Si Si O Si O O Si O O O Si Si O O O O O Si O O Si O O Si O O O O Si O O Si O O O O Si O Si O O O Si Si O O Si O O O O O O O O O O O O O O O Hf O O O Hf O O O Hf O O Hf O Hf O O O O Hf O O O Hf O O Hf O O Hf Hf Hf O O O Hf O Hf O O O O O Hf Hf Hf Hf O O O Hf Hf O O Hf O O O Hf Hf Hf O Hf O O O O Ra O O La O O La Ra O La O O O O Ra La Ra", "tags": "001111000001101110010001101001100011101001111100110101001111100011011110122121111112121212212111211222211221211221212212121221111222122211212221111111111111111111", "positions_angstrom": [[3.377, 3.662, 5.975], [4.443, 4.417, 6.959], [7.347, 6.833, 8.948], [4.845, 0.23, 12.605], [7.082, 6.282, 10.446], [10.172, 5.476, 11.648], [4.053, 10.207, 8.424], [3.452, 9.07, 7.421], [10.32, 10.194, 5.789], [0.429, 7.787, 7.072], [9.6, 4.135, 7.287], [3.114, 5.781, 12.895], [5.226, 0.287, 9.399], [0.727, 4.237, 5.332], [6.142, 0.968, 15.022], [6.252, 0.398, 13.446], [0.683, 6.802, 11.357], [1.226, 7.245, 8.42], [0.24, 4.218, 8.405], [4.601, 6.275, 12.712], [5.361, 7.169, 6.904], [0.87, 9.965, 8.244], [9.397, 2.346, 5.298], [10.108, 9.101, 13.34], [0.671, 1.159, 10.242], [4.699, 8.564, 6.517], [7.462, 9.094, 11.161], [9.644, 3.925, 5.7], [10.428, 0.563, 8.919], [2.154, 6.21, 11.62], [9.089, 10.488, 9.567], [4.219, 6.012, 6.836], [7.773, 5.666, 7.931], [6.551, 6.678, 5.912], [9.64, 3.992, 11.192], [5.344, 1.894, 9.256], [7.441, 0.251, 15.731], [0.819, 9.331, 6.744], [4.244, 9.351, 13.138], [2.749, 7.837, 8.259], [1.814, 3.294, 6.178], [8.352, 8.083, 8.922], [9.968, 2.712, 12.164], [6.42, 7.712, 15.139], [8.076, 3.903, 10.908], [3.074, 2.661, 12.26], [6.019, 4.172, 6.566], [0.948, 5.666, 8.517], [7.865, 9.463, 9.69], [6.61, 10.139, 8.901], [9.992, 1.498, 7.666], [0.209, 7.882, 12.464], [1.41, 1.772, 5.768], [4.602, 3.216, 9.796], [2.364, 9.515, 6.293], [7.235, 5.285, 6.422], [2.448, 6.304, 14.252], [10.354, 3.641, 9.811], [0.661, 7.6, 9.939], [0.385, 1.366, 11.817], [6.858, 4.89, 11.284], [4.112, 3.984, 8.484], [5.928, 7.349, 8.431], [10.37, 1.303, 6.084], [4.8, 0.519, 15.786], [3.022, 4.095, 13.002], [1.483, 3.366, 7.776], [8.528, 8.827, 13.648], [4.959, 10.532, 10.981], [7.06, 5.369, 12.793], [3.288, 2.843, 10.672], [8.346, 4.826, 5.305], [9.936, 9.96, 19.9], [3.458, 5.577, 22.802], [10.456, 0.326, 22.798], [10.075, 1.883, 18.627], [6.956, 8.105, 22.611], [5.462, 4.108, 20.169], [5.417, 4.972, 17.13], [3.546, 8.32, 20.439], [8.709, 7.308, 20.926], [3.141, 4.511, 19.146], [1.728, 6.835, 20.835], [10.457, 4.103, 24.187], [0.456, 4.539, 19.344], [8.705, 2.81, 24.558], [8.526, 4.082, 20.298], [1.707, 1.44, 23.081], [4.201, 1.711, 12.906], [5.206, 8.062, 24.567], [3.458, 4.102, 24.184], [3.516, 7.049, 18.778], [5.208, 1.439, 23.081], [6.936, 1.678, 18.855], [3.807, 1.773, 18.868], [8.665, 1.571, 20.941], [3.455, 2.851, 22.598], [8.643, 0.382, 18.783], [5.128, 6.857, 20.953], [1.711, 5.25, 24.618], [3.457, 0.324, 22.795], [8.707, 6.695, 23.098], [1.706, 2.809, 24.552], [6.654, 6.841, 18.881], [1.704, 5.998, 18.848], [8.707, 10.506, 24.615], [10.458, 5.579, 22.806], [6.833, 8.022, 20.464], [10.456, 9.359, 24.194], [0.287, 8.334, 16.804], [1.375, 6.501, 16.877], [5.207, 2.808, 24.553], [10.449, 2.855, 22.6], [7.978, 8.766, 15.558], [5.207, 5.249, 24.617], [0.076, 8.259, 20.575], [10.448, 8.106, 22.612], [8.704, 8.063, 24.573], [8.808, 4.304, 15.518], [6.956, 2.853, 22.599], [5.535, 4.127, 10.758], [8.706, 1.442, 23.084], [7.033, 2.862, 20.515], [5.209, 6.691, 23.095], [6.958, 4.102, 24.186], [9.215, 9.672, 17.242], [5.24, 9.427, 20.903], [0.118, 7.472, 18.746], [5.335, 0.289, 19.401], [3.457, 9.358, 24.19], [6.959, 5.578, 22.803], [1.708, 10.505, 24.612], [10.261, 2.973, 20.349], [5.206, 10.504, 24.613], [1.704, 8.063, 24.565], [8.709, 5.251, 24.619], [5.017, 5.661, 18.902], [3.617, 3.009, 20.388], [6.957, 9.357, 24.193], [5.215, 1.641, 20.983], [1.707, 6.692, 23.095], [6.958, 0.324, 22.798], [3.455, 8.102, 22.61], [1.713, 2.159, 20.776], [1.747, 1.781, 12.557], [3.679, 2.932, 16.239], [0.287, 9.143, 14.806], [1.175, 3.45, 15.674], [6.242, 7.907, 12.613], [10.277, 0.08, 12.607], [1.85, 9.391, 20.638], [0.437, 5.314, 14.958], [8.709, 5.456, 18.06], [1.645, 9.71, 17.046], [6.739, 4.853, 15.022], [7.076, 9.61, 19.199], [3.845, 9.63, 18.831], [6.287, 2.588, 15.036], [9.203, 7.235, 16.037], [3.737, 8.489, 15.658], [1.745, 0.419, 18.904], [9.769, 1.775, 15.328]]}, "run_times": ["melt and quench of 2 cells with the learned potential PET-MAD, 64 runs (162 atoms): 2,928 to 5,736 s each on 4 vCPUs (AMD EPYC, Intel Xeon).", "r²SCAN relaxation, 128 runs (162 atoms): 255 to 2,929 s each on 16 vCPUs (AMD EPYC, Intel Xeon).", "HSE06 single point, 4 runs (162 atoms): 498 to 577 s each on 16 vCPUs (AMD EPYC)."]}